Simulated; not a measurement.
{"formula": "Bi6TeO12", "space_group": "R-3", "property": "point defect", "of": {"defect": "Sn on Bi's site"}, "method": {"name": "HSE06 supercell at one k-point, with the atoms held where r²SCAN+rVV10 left them after a search in PBEsol, and corrected for its size", "program": "VASP 6.6.1, with our DFT code for the band gap and the permittivities, and pydefect 0.10.1 for the correction", "known_error": "Twenty donors' levels were 0.13 eV from measured ones on average, but the eight deeper than 0.1 eV were 0.3 off and the worst 1.2."}, "notes": ["Charges from +1 to −1 were calculated, in a supercell of 76 atoms whose images lie 10.4 Å apart. There, at one mean-value k-point, away from Γ, VASP relaxed nine defect structures with PBEsol, and then, with r²SCAN+rVV10, the best at each charge that the defect held. A relaxation stops, often at its first step in the second functional, once it is predicted to gain under 4 meV more in the first or 8 meV in the second, and that gain is counted. One that runs out of steps may have up to 50 meV left. The size correction (after Kumagai and Oba) uses a static permittivity of 21 to 40 by axis.", "Only the nearest neighbours are listed, so longer bonds may be left out.", "In such a compound of Bi, HSE06's gap may be too wide as well as too narrow, and the levels' depths err with it.", "The remaining notes are on the crystal's structure and ground state.", "Without spin–orbit coupling, a wide gap in r²SCAN+rVV10 of an oxide of Bi is typically within about 10% of the measured edge of absorption.", "With spin–orbit coupling a gap in r²SCAN+rVV10 is usually too narrow, so it needn't be nearer the real one than the gap without."], "values": {"host_band_gap_eV": 3.52, "stable_charges": [1, -1], "transition_levels": [{"charges": "+1/-1", "above_valence_band_eV": 2.23, "below_conduction_band_eV": 1.29}]}, "structure": {"cell": {"a": 10.41, "c": 9.317}, "sites": [["Bi", "18f", 0.0465, 0.2393, 0.6558], ["Te", "3a", 0, 0, 0], ["O", "18f", 0.0428, 0.172, 0.8845], ["O", "18f", 0.039, 0.2019, 0.3902]], "relaxed_in": "r²SCAN+rVV10", "starting_structure": "a calculated one from the Open Quantum Materials Database"}, "ground_state": {"method": "r²SCAN+rVV10", "program": "our DFT code", "energy_above_hull_meV_per_atom": 17, "magnetic_order": "none"}, "notes_on_the_results": {"notes": ["VASP then ran HSE06 on three of the defect's structures and on the perfect cell, with the atoms held. Those are the states that were stable in r²SCAN or might become so, and the hybrid hasn't tested any other charge. The valence-band top is the perfect cell's highest level, moved by r²SCAN's step from its k-point to the true top, and the gap of 3.5 eV is HSE06's by our DFT code. These values leave out spin–orbit coupling, which narrows the ground state's gap by 0.23 eV.", "As the Fermi level rises through the gap, the defect's charge goes from +1 to −1. (+1/−1) lies 2.23 eV above the valence-band top and 1.29 eV below the conduction-band bottom. It takes more than one electron at once (negative U), and there the charge 0 lies 0.41 eV higher.", "Counting from the valence-band top, the study from r²SCAN+rVV10's energies, in the same gap, has (+1/−1) at 2.26 eV.", "At a charge of −1, it has 4 O at 2.16 to 2.64 Å, where Bi had 4 O at 2.17 to 2.50 Å. At a charge of +1, it has 6 O at 2.06 to 2.26 Å, where Bi had 4 O at 2.17 to 2.50 Å, and 2 O atoms have moved 0.7 to 0.8 Å towards the defect's site."]}, "run_times": {"this_property": ["Our DFT code, r²SCAN single point (19 atoms, 54 k-points): 9 s on 4 vCPUs (AMD EPYC).", "Our DFT code, r²SCAN single point (19 atoms, 144 k-points): 9 s on 16 vCPUs (AMD EPYC).", "Our DFT code, r²SCAN single point with band energies, 3 runs (19 atoms, 54 k-points): from 9 s (bands at 48 k-points) to 12 s (bands at 68 k-points) on 16 vCPUs (AMD EPYC), summing to 30 s.", "Our DFT code, r²SCAN single point with band energies (19 atoms, 80 k-points, bands at 4 k-points): 12 s on 4 vCPUs (AMD EPYC).", "Our DFT code, HSE06 single point with band energies (19 atoms, 54 k-points, bands at 3 k-points): 1.8 min on 16 vCPUs (AMD EPYC).", "Our DFT code, r²SCAN DFPT Γ-point phonons, permittivity and Born charges with their ground state (19 atoms, 54 k-points, further k-points of its own for the field's response): 49 s on 16 vCPUs (AMD EPYC).", "pydefect, finite-size charge corrections, 10 runs: 2 to 3 s each on 4 vCPUs, summing to 26 s.", "Its runs, timed or not, include those on the perfect crystal, and the semilocal search for the defect's structures."]}}